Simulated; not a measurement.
{"formula": "ScZr12Al3", "space_group": "P4/mmm", "property": "Bader charges", "method": {"name": "r²SCAN, with Bader's analysis of the density", "program": "our DFT code", "known_error": "In our tests on over 100 crystals, our DFT code's and VASP's mean charges of an element differed by 0.01 e in the median, and by about 0.3 e at most, in perchlorates, where our DFT code's match a calculation with all the electrons."}, "notes": ["Sites are numbered by element in the order of the structure's list, and are given only where an element's atoms differ by 0.05 e or more.", "A Bader charge is not an oxidation state: in a salt it's usually smaller, and in an alloy it also counts how the atoms share the space.", "Our own script averages the atoms' charges, and gives any maximum of the density on a bond between two like atoms of a non-metal or metalloid to those atoms.", "Electrons between the atoms, as in an electride, count as an atom's unless the density has a maximum there."], "structure": {"cell": {"a": 4.42, "c": 17.715}, "sites": [["Sc", "1a", 0, 0, 0], ["Zr", "1c", 0.5, 0.5, 0], ["Zr", "1d", 0.5, 0.5, 0.5], ["Zr", "2h", 0.5, 0.5, 0.2562], ["Zr", "4i", 0, 0.5, 0.1319], ["Zr", "4i", 0, 0.5, 0.3776], ["Al", "1b", 0, 0, 0.5], ["Al", "2g", 0, 0, 0.2541]], "relaxed_in": "r²SCAN", "starting_structure": "a calculated one from the Alexandria database"}, "values": {"mean_charges_e": {"Sc": 1.18, "Zr": 0.22, "Al": -1.27}, "charges_of_unlike_sites_e": {"Zr1": -0.29, "Zr2": 0.4, "Zr3": 0.33, "Zr4": 0.03, "Zr5": 0.43}, "mean_basin_volumes_Å3": {"Sc": 13.3, "Zr": 21.5, "Al": 24.8}}, "ground_state": {"method": "r²SCAN", "program": "our DFT code", "energy_above_hull_meV_per_atom": 31, "magnetic_order": "none"}, "run_times": {"this_property": ["Our DFT code, r²SCAN single point with Bader charges (16 atoms, 676 k-points): 21 s on 16 vCPUs (AMD EPYC)."]}}